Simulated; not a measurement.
{"formula": "CuCN2", "space_group": "Cmcm", "property": "relaxed structure and formation energy", "method": {"name": "r²SCAN+rVV10", "program": "dft", "known_error": "On layered crystals in our tests, it missed measured formation enthalpies by 0.08 eV per atom and volumes by 1.9% on average. Its competing phases and elements may have used any of our builds. Put on one zero, their energies agreed within 0.13 meV per atom in nine of ten, but about one magnetic run in fifty ended in another state."}, "notes": ["A learned potential took the relaxation's first steps, and DFT finished it. No distortion of lower symmetry was looked for, except any that an order of spins or orbitals brings, so the crystal may be unstable against one.", "The hull is built from a list of measured and predicted phases of these elements, in the same method. Most of those were relaxed by a learned potential and then loosely by DFT, which in a few left the potential's cell as it was.", "In our tests the cohesive energies of 22 transition metals missed by 0.4 eV per atom on average, and a compound carries its elements' errors in proportion.", "The formation energy is relative to fcc Cu, graphite and N₂ molecules.", "Our list of phases has no other structure of this formula, so none was compared.", "A non-collinear magnetic order, of which none was calculated, may be lower.", "Its gap is called direct or indirect in the zone of the magnetic cell, which is twice as large as the crystal's primitive cell and folds its bands.", "Without a U, the gap in r²SCAN+rVV10 of a compound with moments on an open d shell can be several times too narrow.", "r²SCAN+rVV10 can choose the wrong magnetic order, or give one to a crystal that really has none."], "structure": {"cell": {"a": 2.965, "b": 6.095, "c": 9.386}, "sites": [["Cu", "4a", 0, 0, 0], ["C", "4c", 0, 0.3885, 0.25], ["N", "8f", 0, 0.3807, 0.1195]], "relaxed_in": "r²SCAN+rVV10", "before_relaxation": {"source": "a measured one from the Crystallography Open Database", "space_group": "Cmcm", "cell": {"a": 2.992, "b": 6.178, "c": 9.4}, "sites": [["Cu", "4a", 0, 0, 0], ["C", "4c", 0, 0.3889, 0.25], ["N", "8f", 0, 0.3826, 0.1185]]}}, "values": {"formation_energy_eV_per_atom": 0.265, "energy_above_hull_meV_per_atom": 288, "cohesive_energy_eV_per_atom": 5.09, "band_gap_eV": 0.34, "gap_is_direct": false, "least_direct_gap_eV": 0.79, "density_g_per_cm3": 4.06, "volume_Å3_per_atom": 10.6, "magnetic_order": "antiferromagnetic", "kind_of_order_is_decided_in_this_method": true, "net_moment_μB_per_formula_unit": 0.0, "dimensions_of_bonding": 3, "is_polar": false, "nearest_neighbours_Å": {"C–N": 1.23, "Cu–N": 2.0}, "neighbours": {"Cu": "6 N (4 at 2.00 and 2 at 2.58 Å)", "C": "2 N at 1.23 Å (176° apart)", "N": "1 C at 1.23 Å and 3 Cu (2 at 2.00 and 1 at 2.58 Å)"}, "shortest_distances_of_other_pairs_Å": {"Cu–C": 2.86, "Cu–Cu": 2.97}, "lowest_mixture_of_other_formulas": [{"formula": "N2", "space_group": "P4_2/mnm", "share_of_atoms": 0.5, "formation_energy_eV_per_atom": -0.047, "structure_is_from": "the Materials Project"}, {"formula": "C", "share_of_atoms": 0.25}, {"formula": "Cu", "share_of_atoms": 0.25}], "energy_above_that_mixture_meV_per_atom": 288}, "measured": ["Measured at an unlisted temperature: a = 2.992 Å, b = 6.178 Å and c = 9.400 Å (Zeitschrift für Naturforschung B 60, 593, 2005; COD 7222502). The relaxed volume is 2.4% smaller. In the measured cell, the relaxed fractional coordinates put every atom within 0.02 Å of its measured place.", "Measured: volume 10.86 Å³/atom (diffraction)."], "notes_on_the_results": {"notes": ["Through its 6 N, Cu shares edges with 6 Cu. That count leaves out C.", "The strongest bonds, judged by their lengths, form a three-dimensional network, which would be layers without the Cu–N bonds of 2.58 Å or more."]}, "run_times": {"relaxation_and_ground_state": ["r²SCAN+rVV10 single point, 8 runs (8 atoms): from 10 s (120 k-points, spin-polarised) to 29 s (384 k-points, spin-polarised, light settings) on 4 vCPUs (Intel Xeon), summing to 2.2 min.", "r²SCAN+rVV10 single point, 9 runs (spin-polarised, light settings): from 8 s (8 atoms, 384 k-points) to 49 s (32 atoms, 144 k-points) on 16 vCPUs (Intel Xeon), summing to 2.6 min.", "r²SCAN+rVV10 relaxation, 12 runs: from 13 s (16 atoms, 216 k-points, spin-polarised, 4 steps) to 41 s (8 atoms, 1,152 k-points, spin-polarised, 5 steps) on 16 vCPUs (Intel Xeon), summing to 4.7 min.", "r²SCAN+rVV10 single point with band energies, 3 runs (16 atoms, 216 k-points, spin-polarised): from 11 s (bands at 15 k-points) to 28 s (bands at 145 k-points) on 16 vCPUs (Intel Xeon), summing to 52 s.", "Together these used 2.3 vCPU-hours."]}}